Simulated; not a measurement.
{"formula": "HfV2", "space_group": "Fd-3m", "property": "relaxed structure and ground state", "method": {"name": "BLYP", "program": "dft", "in_general": "The crystal is relaxed with density functional theory in a plane-wave PAW code, using BLYP, a GGA functional, with spin. DFT starts from a learned potential's guess (PET-MAD or PET-OMat) where that lies near the starting structure, and from the starting structure too where the guess goes far. A few collinear magnetic orders are tried wherever a moment survives, and the relaxation keeps the starting symmetry unless such an order lowers it. All this is at 0 K, for perfectly ordered crystals, without zero-point energy, spin–orbit coupling, a Hubbard U or long-range dispersion forces."}, "values": {"volume_Å3_per_atom": 16.77, "density_g_per_cm3": 9.25, "formation_energy_eV_per_atom": 0.027, "band_gap_eV": 0.0, "magnetic_order": "none"}, "structure": {"origin_choice": 2, "cell": {"a": 7.384}, "sites": [["Hf", "8a", 0.125, 0.125, 0.125], ["V", "16d", 0.5, 0.5, 0.5]], "relaxed_in": "BLYP", "starting_structure": "a measured one from the Crystallography Open Database", "before_relaxation": {"space_group": "Fd-3m", "origin_choice": 2, "cell": {"a": 7.387}, "sites": [["Hf", "8a", 0.125, 0.125, 0.125], ["V", "16d", 0.5, 0.5, 0.5]]}}, "measured": ["Measured at an unlisted temperature: a = 7.387 Å (Rapp and Benediktsson, Physics Letters A 74, 449, 1979; COD 1538991). The relaxed volume is 0.1% smaller."], "notes_on_the_results": {"notes": ["Relaxed HfV₂: space group Fd-3m, 6 atoms in the primitive cell, 16.77 Å³ per atom, 9.25 g/cm³", "Neighbours: Hf has 12 V at 3.06 Å and 4 Hf at 3.20 Å. V has 6 V at 2.61 Å and 6 Hf at 3.06 Å [icosahedron].", "Formation energy: 0.027 eV per atom, from hcp Hf (space group P6_3/mmc) and bcc V (space group Im-3m).", "Magnetism: no moments. No lower state came from starting with parallel or opposed spins.", "Band gap (BLYP): none, so it is a metal. The density of states at the Fermi level, averaged over about 0.1 eV, is 2.42 per eV per atom."]}, "run_times": {"this_calculation": ["BLYP single point, 12 runs: from 3 s (6 atoms, 432 k-points, light settings) to 3.2 min (12 atoms, 216 k-points, spin-polarised, light settings) on 4 vCPUs (Intel Xeon), summing to 9.3 min.", "BLYP relaxation (6 atoms, 7×7×7 k-mesh, 5 steps): 27 s on 4 vCPUs (Intel Xeon).", "BLYP single point with band energies (6 atoms, 432 k-points, bands at 96 k-points): 6 s on 4 vCPUs (Intel Xeon).", "Together these used 39 vCPU-minutes."]}}